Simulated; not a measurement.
{"fragment": "H", "formula": "H", "covered_by": "PF3*, 3 in the cell, or 3.3 a nm²", "face": "CoAl(110)", "about": "Part of a network of reactions for the thermal atomic layer deposition of CoAl on itself. The slab was cut from the crystal at rev-vdW-DF2's lattice (a = 2.839 Å), and is 6.2 Å thick, with its lowest 50% of atoms held and Al and Co outermost. It's the face that NiAl and RhAl have lowest in rev-vdW-DF2, and its surface energy is 5% above that of CoAl's own lowest, (210), at the middle of the film's range of chemical potentials. In rev-vdW-DF2's tests of this slab with Cl, CO and an adatom, a finer k-mesh than the energies' moved an energy of adsorption by up to 0.02 eV (0.8%), a wider cell (where the site was the same) by 0.006 eV (0.3%), and more held layers by 0.04 eV (1.9%), where the percentages are of those energies' mean size. The clean slab has no moment in rev-vdW-DF2, but r²SCAN+rVV10 has a magnetic state that is 41 meV an atom lower, which isn't used.", "method": "Plane-wave PAW DFT in our DFT code. rev-vdW-DF2 made the structures and vibrations, from starts that learned potentials proposed, and r²SCAN+rVV10, optB88-vdW and RPBE are single points on those structures. optB88-vdW is close kin to rev-vdW-DF2, so their agreement shows little. RPBE has no dispersion, so it binds large fragments too weakly, to the slab and to each other. A star marks what is adsorbed. Energies are electronic, with no zero-point energy unless they say so. PET-MAD ran with D3 dispersion. The slab is Al32Co32, with its lowest 32 atoms held, in a cell of 0.91 nm² by 22.5 Å, with a dipole correction. Its k-mesh is 2×2 shifted for structures and 3×3 shifted for energies, which are extrapolated from a Gaussian smearing of 0.2 eV. Each energy had a search for lower electronic states. rev-vdW-DF2's also tested for a magnet, and the other methods have spin only where it found one. In a bond or a structure the slab's atoms are marked (s) and the layer's (l), and z is from the slab's highest atom under the layer alone. Atoms count as bonded within 1.22 times the sum of their covalent radii plus 0.1 Å, and hollows of different stacking aren't told apart. Wavenumbers are with the slab held still, so by the reduced mass the stretch of a bond to one of its atoms is too low, by up to about half where that atom is much the lighter. The layer is held still too, so the stretch of a heavy atom's bond to one of its light atoms can be several times too low. The layer's copies are spectators, and whatever the equation names is added to them. Every structure has that same count, which stay whole on the slab but are arranged anew, and its energy is taken against the layer alone, as its own search arranged it, which needn't be the lowest way. What is added can squeeze the spectators into the rest of a small cell, which can cost more than on a wide face at this coverage. Only a metal atom that is added, bare or in a complex, may bond to spectators, and not if one of its ligands is their like. Any other bond to one counts as another species, and so as another step. Whether such a layer would form, or last at a process's temperature, isn't tested here.", "the_layer_alone_in_rev-vdW-DF2": {"copies_by_their_bonds": {"P to 1 Co": 3}}, "known_errors": ["Against 9 binding energies of H, O and small molecules on Ru, Rh and Ir, derived from measurements, the mean absolute error was 0.33 eV (29% of the mean size) in rev-vdW-DF2, 0.49 (43%) in r²SCAN+rVV10, 0.33 (29%) in optB88-vdW and 0.29 (25%) in RPBE. In rev-vdW-DF2, all of them were too strong. RPBE's error is mostly that of NH₃ and two alkanes, which it binds too weakly or not at all. In rev-vdW-DF2, 7 differences between them of over 0.2 eV (0.61 on average) were 25% off, and 100% had the right sign. So rev-vdW-DF2 missed our pass mark (0.2 eV and 25%, with differences under 50% off and 85% right in sign). Trends between faces are barely tested. No measured case had a halogen, a precursor or a large ligand, or was on Mo or a compound.", "That check is of clean faces. Among spectators only two values were checked, water's binding among O on Ru and CO's barrier to burning among O on Rh (with 0.44 of a layer, against the measured 0.5), and the mean absolute error was 0.18 eV (20% of the mean size) in rev-vdW-DF2, 0.33 (37%) in r²SCAN+rVV10, 0.18 (21%) in optB88-vdW and 0.27 (30%) in RPBE. These are too few for a pass.", "A lower arrangement may exist. A fragment that is no step's reactant has seldom had such a start.", "Of 161 random states and tops on covered faces, a search twice as long from another seed found one lower by over 0.1 eV for 29 (18%), by 1.12 eV at most, and only a higher one for 25. It found one for 1 of the 2 that had none.", "In 14 random cases with no spin in the narrower cells, VASP's r²SCAN+rVV10 gave the saddles' heights over their two ends within 0.008 eV of this program's on average (1.0% of their mean size), and 0.04 eV at worst."], "search": "The learned potential PET-MAD relaxed 72 starts, and then 32 changes to the lowest. Some were set aside, as a spectator broke up (3 starts). Another learned potential relaxed the lowest again. DFT relaxed 5 of the proposed structures.", "reaction": "0.5 H2(g) → H*", "its_energy_eV": {"covered": {"rev-vdW-DF2": -0.75, "r²SCAN+rVV10": -0.86, "optB88-vdW": -0.69, "RPBE": -0.6, "range": "0.26 eV, 36% of their mean size (0.17 eV without RPBE)", "signs": "agree"}, "clean": {"rev-vdW-DF2": -0.74, "r²SCAN+rVV10": -0.85, "optB88-vdW": -0.68, "RPBE": -0.6}}, "rise_from_the_clean_face_eV": {"rev-vdW-DF2": -0.01, "r²SCAN+rVV10": -0.01, "optB88-vdW": -0.01, "RPBE": 0.0, "range": "0.01 eV, of values near zero (0.00 eV without RPBE)", "signs": "too near zero to tell"}, "in_rev-vdW-DF2": {"bonded": "H to 2 Co", "bonded_on_the_clean_face": "H to 2 Co", "bonds_to_the_slab_Å": {"H1–Co(s)": [1.69, 1.7]}, "bader_charge_e": -0.4, "work_function_eV": {"the_layer_alone": 5.49, "with_it": 5.47}, "wavenumbers_cm-1": "302 1037 1151", "to_the_nearest_spectators_Å": ["H1–F(l) 3.34", "H1–F(l) 3.64", "H1–P(l) 4.38"], "structure_Å": "H1 0.00 0.00 0.86; Co(s) -0.63 -1.22 -0.14; Co(s) 0.92 0.97 -0.18; F(l) -1.62 2.15 2.84; F(l) 2.88 -1.02 2.84; P(l) 2.58 3.33 2.05"}, "run_times": ["a search for a fragment's layers with the learned potential PET-MAD (96 atoms): 2,030 s on 16 vCPUs (AMD EPYC).", "anneals by molecular dynamics, and relaxations with a learned potential, and not DFT (76 atoms): 91 s on one shared H100.", "relaxations with a learned potential, and not DFT, 2 runs (76 to 77 atoms): 1 to 2 s each on one shared H100.", "rev-vdW-DF2 relaxation of a slab in our DFT code, 9 runs (76 to 77 atoms): 34 to 325 s each on 16 vCPUs (AMD EPYC, Intel Xeon).", "rev-vdW-DF2 single point on a slab in our DFT code, with a search for lower electronic states, 3 runs (76 to 77 atoms): 18 to 1,226 s each on 16 vCPUs (AMD EPYC, Intel Xeon).", "a search for a fragment's poses with the learned potential PET-MAD (65 atoms): 48 s on 16 vCPUs (AMD EPYC).", "a search for a fragment's poses among spectators with the learned potential PET-MAD (77 atoms): 218 s on 16 vCPUs (AMD EPYC).", "r²SCAN+rVV10 single point on a slab in our DFT code, with a search for lower electronic states, 2 runs (76 to 77 atoms): 114 to 135 s each on 16 vCPUs (AMD EPYC, Intel Xeon).", "optB88-vdW single point on a slab in our DFT code, with a search for lower electronic states, 2 runs (76 to 77 atoms): 30 to 42 s each on 16 vCPUs (AMD EPYC).", "RPBE single point on a slab in our DFT code, with a search for lower electronic states, 2 runs (76 to 77 atoms): 21 to 26 s each on 16 vCPUs (AMD EPYC, Intel Xeon).", "rev-vdW-DF2 force constants of an adsorbate by finite differences in our DFT code (77 atoms): 139 s on 16 vCPUs (Intel Xeon)."]}